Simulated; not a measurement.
{"formula": "YNi12B6", "space_group": "Cmc2_1", "property": "plasma frequency and Fermi velocity", "method": {"name": "r²SCAN", "program": "The DFT code and BoltzTraP2 26.3.1", "known_error": "In our tests on 28 metals, its plasma frequencies missed the measured ones by 13% in the median and were mostly too high, most of all in the magnets Fe and FeSn, at 1.7 and 2.6 times the measured."}, "notes": ["BoltzTraP2 interpolated the bands from 276 irreducible k-points. The sums over the Fermi surface are at 300 K, without spin–orbit coupling. The plasma frequency is Drude's, unscreened. All electrons are taken to have one mean free path λ, which isn't calculated. Correlations that make electrons heavier are left out."], "structure": {"cell": {"a": 9.479, "b": 7.301, "c": 10.894}, "sites": [["Y", "4a", 0, 0.1669, -0.0006], ["Ni", "4a", 0, 0.2193, 0.396], ["Ni", "4a", 0, 0.4324, 0.5777], ["Ni", "8b", 0.1311, 0.3258, 0.7615], ["Ni", "8b", 0.1311, 0.3431, 0.2194], ["Ni", "8b", 0.1321, 0.0139, 0.24], ["Ni", "8b", 0.1823, 0.1859, 0.5583], ["Ni", "8b", 0.1928, 0.4643, 0.4278], ["B", "4a", 0, 0.1629, 0.6581], ["B", "4a", 0, 0.488, 0.3394], ["B", "8b", 0.2066, 0.1939, 0.3733], ["B", "8b", 0.2155, 0.4579, 0.6104]], "relaxed_in": "r²SCAN", "starting_structure": "a calculated one from the Materials Project"}, "values": {"plasma_frequency_eV": 2.45, "rms_fermi_velocity_1e5_m_per_s": 2.21, "resistivity_times_mean_free_path_1e-16_ohm_m2": 20.3, "lowest_plasma_frequency_eV": 1.49, "highest_plasma_frequency_eV": 3.17, "resistivity_times_mean_free_path_along_best_axis_1e-16_ohm_m2": 13.7, "resistivity_times_mean_free_path_along_worst_axis_1e-16_ohm_m2": 44.1}, "ground_state": {"method": "r²SCAN", "program": "dft", "energy_above_hull_meV_per_atom": 0, "magnetic_order": "none"}, "notes_on_the_results": {"notes": ["The plasma frequency is 3.17 eV along a, 2.39 along b and 1.49 along c, with a root mean square of 2.45. On their own k-mesh, these sums have 0.47 states per eV and atom at the Fermi level.", "The resistivity times λ is 13.7 × 10⁻¹⁶ Ω m² along a, 19.0 along b and 44.1 along c, with a harmonic mean of 20.3."]}, "run_times": {"this_property": ["r²SCAN single point with band energies, 5 runs (38 atoms, 144 k-points): from 53 s (bands at 52 k-points) to 4.5 min (bands at 320 k-points) on 16 vCPUs (AMD EPYC), summing to 13 min.", "BoltzTraP2, band interpolation and Boltzmann transport, 3 runs (38 atoms, 16 bands): from 3 s (52 irreducible k-points) to 4 s (112 irreducible k-points) on 4 vCPUs (AMD EPYC), summing to 10 s.", "Together these used 3.6 vCPU-hours."]}}